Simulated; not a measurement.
{"formula": "K2TlScCl6", "space_group": "R3", "property": "band gap", "method": {"name": "HSE06, without phonons or spin–orbit coupling, but for the values that name the coupling", "program": "dft"}, "notes": ["The change that spin–orbit coupling makes to the gap is from HSE06 made self-consistent with it.", "In our tests on five halides of Tl or Pb, HSE06's gap with the coupling was 0.4 to 1.0 eV narrower than the measured one.", "Coordinates of k are in the reciprocal axes of the conventional cell."], "values": {"band_gap_eV": 4.64, "gap_type": "indirect", "valence_top_at": "zone-boundary point k = (0, 0, 1.5)", "conduction_bottom_at": "zone-boundary point k = (0.5, 0, 0.5)", "least_direct_gap_eV": 4.72, "least_direct_gap_at": "zone-boundary point k = (0.5, 0, 0.5)", "band_gap_with_spin_orbit_eV": 4.52, "least_direct_gap_with_spin_orbit_eV": 4.59}, "structure": {"cell": {"a": 7.559, "c": 18.512}, "sites": [["K", "3a", 0, 0, 0], ["K", "3a", 0, 0, 0.4863], ["Tl", "3a", 0, 0, 0.2136], ["Sc", "3a", 0, 0, 0.7042], ["Cl", "9b", 0.0377, 0.4155, 0.4439], ["Cl", "9b", 0.0824, 0.6916, 0.289]], "relaxed_in": "r²SCAN+rVV10", "starting_structure": "a calculated one from the Alexandria database"}, "ground_state": {"method": "r²SCAN+rVV10", "program": "dft", "energy_above_hull_meV_per_atom": 49, "band_gap_eV": 3.74, "band_gap_with_spin_orbit_eV": 3.67, "magnetic_order": "none"}, "notes_on_the_results": {"on_the_method": {"known_error": "In our tests on ten ionic halides to which it gave 4 to 6 eV, HSE06 was 1.1 to 2.6 eV narrower than the measured band gap."}}, "run_times": {"this_property": ["HSE06 single point with band energies (10 atoms, 16 k-points, bands at 2 k-points): 25 s on 16 vCPUs (Intel Xeon).", "HSE06+SOC single point with band energies (10 atoms, 16 k-points, bands at 2 k-points): 3.0 min on 16 vCPUs (Intel Xeon).", "Together these used 54 vCPU-minutes."]}}